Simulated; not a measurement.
{"what": "The passage of one Cl atom through monolayer h-BN with a four-atom hole (one N and its three neighbours).", "series": ["Non-metal atoms through monolayer h-BN with a four-atom hole (one N and its three neighbours) (the atom changes)", "Cl atoms through openings in monolayer h-BN (the opening changes)"], "method": "Plane-wave PAW DFT in VASP 6.6.1, with Gaussian smearing of 0.01 eV, and a correction of the energy for the cell's dipole. Structures, and every value that names no other method, are from r²SCAN+rVV10 on Γ alone, at its own lattice constant. Structures, paths and vibrations are on quicker settings (450 eV, coarser grids and softer datasets), and the values under energies are single points at 500 eV. At each minimum and top the next lower total moment was tried too. So was the next higher, if the free guest and the empty sheet have that much, if moments were opposed, or if the gap for turning a spin was under 1.2 eV. Where a low-lying state had two or more unpaired electrons on separate atoms, one start with those opposed was tried as well. The values of HSE06+D3(BJ), rev-vdW-DF2, RPBE+D3(0) are single points at those structures, from r²SCAN+rVV10's lowest spin state and any of another total within 0.4 eV, and not their own minima or saddles. D3 is added by the library dftd3, with no three-body term. The periodic cell is neutral, with one guest, and the sheet free-standing, with no substrate or field. Spin is collinear, with no spin–orbit coupling. Energies are static, with no zero-point or thermal terms, except where they say so.", "search": "The learned potential PET-MAD-S 1.6 proposed the structures: it dropped the atom on up to ten spots of each face (or of one, where they're alike) and put it at 16 random places in the sheet, all within 3.1 Å of the defect's middle, and relaxed 2 ways through, of which 1 had its minima relaxed in DFT. The minima and tops given here were then relaxed in r²SCAN+rVV10, with every atom free and the cell fixed, by our own optimiser. A hop's images were roughly relaxed across it, each with a spring to its proposed place, and its saddle was then converged with no spring. A saddle's order was tested only in the guest's own vibrations. The atom was also dropped into the widest channel in r²SCAN+rVV10 itself, and straight over the potential's best landing if that lay within the sheet and no other drop had reached it. The potential disfavours an unbonded atom, so DFT also tried it in the widest straight channel, which promised no lower way. The path is the lowest over all those hops, which may be joined through copies by symmetry. Hops that looked far lower than the highest weren't climbed. No path was tried on which the atom stays behind in place of one of the sheet's, or carries one away, so a lower route may exist.", "lab_check": "This kind missed its only measured barrier: r²SCAN+rVV10 gives 4.2 eV for H through flat graphene, four times the 1.0 eV that one lab infers for it (Sun et al., arXiv:1912.09220), perhaps of another process. H's binding to graphene is within 3% of a value inferred from its lifetime on graphite, and Si's bond in graphene's vacancy within 4% of its imaged length. Six of seven observed sites or moments are right. The exception is H on h-BN, which is seen on B in a thin film, and here rests unbonded. Nothing is checked for the chalcogenides, or for a barrier at a defect.", "known_errors": "The search can miss a lower path or minimum. Two random cases that were searched again, harder and from another seed, gave the same within 1 meV, which is too few to say how often. The cell's size is still untested for atoms. The other functionals are at the main one's lattice constant, so part of their spread is strain. In graphene and h-BN, RPBE gains about 0.8 eV for each Å by which the sheet's bonds lengthen in all, which can be most of a low barrier, and rev-vdW-DF2 a third of that. ", "definitions": "A minimum counts if the guest has pulled none of the sheet's atoms from its place and lies within 3.9 Å of the defect's axis, or else only where no other was found. A landing is the lowest such one that an atom dropped from that side relaxed into, which can lie within the sheet, or any lower one on the paths at over 0.5 Å from the middle on that side, if the way from there has the same top. A barrier is the path's top over that landing, so it leaves out the energy to get away again afterwards. The binding energy is the free atom's and the empty sheet's, less that of the deepest minimum that counts, which needn't lie on the path. A height is over the sheet's middle plane, as that lies about the atom. ", "empty_sheet": {"cell": "B33N35", "lattice_constant_A": 2.498, "faces_are_alike": true, "widest_straight_channel_radius_to_the_nuclei_A": 2.3, "buckling_A": 0.0, "cell_moment_muB": 0, "gap_between_the_cells_levels_at_Γ_eV": {"r²SCAN+rVV10": 2.36, "HSE06+D3(BJ)": 3.55}, "about": "It was relaxed from the lowest form that an earlier search, in our DFT code, had found from starts near the plain cut. One whose atoms have hopped to other sites could be lower.", "largest_move_as_the_opening_relaxed_A": 0.48}, "free_atom_moment_muB": {"r²SCAN+rVV10": 1.0, "HSE06+D3(BJ)": 1.0, "rev-vdW-DF2": 1.0, "RPBE+D3(0)": 1.0}, "outcome": "There is no barrier to give, as no path gave a reliable top.", "energies": {"binding_energy_eV": {"r²SCAN+rVV10": 3.02, "HSE06+D3(BJ)": 3.02, "rev-vdW-DF2": 2.2, "RPBE+D3(0)": 1.61}, "deepest_minimum_over_half_a_molecule_of_Cl₂_eV": {"r²SCAN+rVV10": -1.73, "HSE06+D3(BJ)": -1.71, "rev-vdW-DF2": -0.78, "RPBE+D3(0)": -0.31}, "deepest_minimum_over_an_adatom_on_the_perfect_sheet_eV": {"r²SCAN+rVV10": -2.39, "HSE06+D3(BJ)": -2.52, "rev-vdW-DF2": -1.46, "RPBE+D3(0)": -0.99}}, "agreement": {"binding_energy": "The 4 functionals span 1.41 eV (47% of r²SCAN+rVV10's value), and agree on the sign."}, "landing_from_above": {"height_A": 1.23, "nearest_neighbours_A": {"N": [1.7]}, "moment_in_the_guest's_paw_sphere_muB": 0.1, "guest_bader_charge_e": 0.13, "largest_move_of_a_sheet_atom_A": 0.84, "sheet_bonds_opened": ["N–N from 1.76 to 2.66 Å"], "cell_moment_muB": {"r²SCAN+rVV10": 1.0, "HSE06+D3(BJ)": 1.0, "rev-vdW-DF2": 1.0, "RPBE+D3(0)": 1.0}, "largest_opposed_moments_in_the_atoms'_spheres_muB": {"r²SCAN+rVV10": [0.58, -0.57], "HSE06+D3(BJ)": [0.6, -0.59], "rev-vdW-DF2": [0.51, -0.41], "RPBE+D3(0)": [0.52, -0.45]}, "gap_between_the_cells_levels_at_Γ_eV": {"r²SCAN+rVV10": 1.39, "HSE06+D3(BJ)": 2.38}}, "deepest_minimum": {"height_A": 0.02, "nearest_neighbours_A": {"N": [1.7, 1.7]}, "moment_in_the_guest's_paw_sphere_muB": 0.0, "guest_bader_charge_e": 0.64, "largest_move_of_a_sheet_atom_A": 0.5, "sheet_bonds_opened": ["N–N from 1.76 to 2.49 Å"], "cell_moment_muB": {"r²SCAN+rVV10": 3.0, "HSE06+D3(BJ)": 3.0, "rev-vdW-DF2": 3.0, "RPBE+D3(0)": 3.0}, "gap_between_the_cells_levels_at_Γ_eV": {"r²SCAN+rVV10": 0.67, "HSE06+D3(BJ)": 1.38}}, "held_in_the_widest_channel": {"about": "In r²SCAN+rVV10 on the quicker settings, with the atom held at the height at which that is narrowest, and all else roughly relaxed on a spring. It needn't be a minimum or a saddle.", "over_the_free_atom_eV": 0.01}, "structures": {"about": "Cartesian positions in Å, from r²SCAN+rVV10, of the guest and then of 24 of the sheet's atoms about its way.", "cell": [[14.99, 0.0, 0.0], [-7.495, 12.982, 0.0], [0.0, 0.0, 14.0]], "empty": ["B -2.51 2.80 0.00", "N -1.39 1.83 0.00", "N -2.48 4.26 0.00", "B 1.17 -3.57 0.00", "N 0.88 -2.12 0.00", "N 2.28 0.29 0.00", "B 0.00 2.40 0.00", "N 1.39 1.83 0.00", "B -1.21 4.93 0.00", "N 0.00 4.06 0.00", "B 2.08 -1.20 0.00", "N 3.52 -2.03 0.00", "B 3.68 0.77 0.00", "B 2.51 2.80 0.00", "N -4.93 0.02 0.00", "B -4.87 -1.41 0.00", "N -3.52 -2.03 0.00", "B -3.67 0.77 0.00", "N -2.28 0.29 0.00", "N -3.78 2.18 0.00", "B -1.17 -3.57 0.00", "N 0.00 -4.37 0.00", "B -2.08 -1.20 0.00", "N -0.88 -2.12 0.00"], "landing_from_above": ["Cl -1.13 0.53 1.30", "B -2.50 2.89 -0.13", "N -1.29 2.29 -0.57", "N -2.50 4.34 -0.13", "B 1.23 -3.62 0.21", "N 1.31 -2.22 0.36", "N 2.57 -0.02 -0.24", "B -0.02 2.86 -0.32", "N 1.25 2.27 -0.06", "B -1.25 5.05 -0.20", "N 0.01 4.34 -0.28", "B 2.42 -1.40 0.05", "N 3.72 -2.14 0.02", "B 3.75 0.75 -0.13", "B 2.52 2.88 -0.12", "N -4.98 0.00 0.18", "B -5.00 -1.45 0.10", "N -3.76 -2.18 0.11", "B -3.74 0.73 0.36", "N -2.59 -0.09 0.68", "N -3.71 2.16 0.21", "B -1.24 -3.64 0.12", "N 0.00 -4.36 0.16", "B -2.51 -1.47 0.33", "N -1.33 -2.23 0.11"], "deepest_minimum": ["Cl -0.96 0.55 0.01", "B -2.51 2.88 -0.01", "N -1.22 2.23 -0.02", "N -2.49 4.32 -0.02", "B 1.22 -3.61 0.00", "N 1.23 -2.18 -0.01", "N 2.50 0.02 -0.01", "B 0.08 2.90 -0.02", "N 1.27 2.18 -0.01", "B -1.24 5.05 -0.03", "N 0.01 4.34 -0.03", "B 2.43 -1.40 -0.01", "N 3.72 -2.15 -0.02", "B 3.74 0.75 0.00", "B 2.49 2.86 0.00", "N -4.99 -0.01 0.00", "B -4.99 -1.46 0.00", "N -3.76 -2.18 0.01", "B -3.75 0.73 0.00", "N -2.54 -0.06 -0.01", "N -3.74 2.16 0.00", "B -1.23 -3.59 0.02", "N 0.00 -4.35 0.02", "B -2.47 -1.51 0.01", "N -1.26 -2.19 0.02"]}, "run_times": ["r²SCAN+rVV10 relaxations of the perfect sheet's unit in VASP, at eight lattice constants (2 atoms): 412 s on 8 vCPUs (AMD EPYC).", "r²SCAN+rVV10 relaxation in VASP, with any trials of other spin states, 10 runs (68 to 69 atoms): 236 to 17,339 s each on 16 vCPUs (AMD EPYC, Intel Xeon).", "a search for resting places and paths, by the learned potential PET-MAD-S 1.6 (69 atoms): 875 s on 8 vCPUs (Intel Xeon).", "r²SCAN+rVV10 relaxation of one image across its path, in VASP, 104 runs (69 atoms): 477 to 8,375 s each on 16 vCPUs (AMD EPYC, Intel Xeon).", "r²SCAN+rVV10 search for a saddle in VASP, which didn't settle, 9 runs (69 atoms): 3,821 to 8,633 s each on 16 vCPUs (AMD EPYC, Intel Xeon).", "single points in VASP, with any trials of other spin states, by r²SCAN+rVV10, rev-vdW-DF2, RPBE+D3(0), 3 runs (68 to 69 atoms): 485 to 3,467 s each on 16 vCPUs (AMD EPYC).", "single points in VASP, with any trials of other spin states, by r²SCAN+rVV10, HSE06+D3(BJ), 3 runs (68 to 69 atoms): 262 to 1,558 s each on 32 vCPUs (AMD EPYC, Intel Xeon).", "single points in VASP, with any trials of other spin states, by r²SCAN+rVV10, rev-vdW-DF2, RPBE+D3(0), 2 runs (1 to 2 atoms): 132 to 431 s each on 8 vCPUs (AMD EPYC).", "single points in VASP, with any trials of other spin states, by r²SCAN+rVV10, HSE06+D3(BJ), 2 runs (1 to 2 atoms): 121 to 284 s each on 8 vCPUs (AMD EPYC).", "single points in VASP, with any trials of other spin states, by r²SCAN+rVV10 (1 atoms): 139 s on 8 vCPUs (AMD EPYC).", "r²SCAN+rVV10 relaxation in VASP, with any trials of other spin states (2 atoms): 203 s on 8 vCPUs (Intel Xeon)."]}